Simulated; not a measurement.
{"formula": "HfPd2Zn", "space_group": "I4/mmm", "property": "orbital make-up of the electronic states", "method": {"name": "r²SCAN, with Löwdin's projections of the states", "program": "our DFT code", "known_error": "In our tests on 61 crystals, our DFT code and VASP agreed within 0.05 eV on a centre and 1 point on a share nine times in ten, but another choice of orbitals often changes a share by 10 to 60% of itself, and typically moves a centre by 0.1 eV, or by 0.3 for an early metal's d and 0.7 for a metal's p."}, "notes": ["Our DFT code projects the states on free atoms' orbitals, made orthogonal by Löwdin's method, and our own script averages over energy, so counts and shares are approximate.", "A shell's centre is the mean energy of the middle 80% of its filled states, over all its element's atoms, and its marks are the means around their 10% and 90% points. Its count includes its share of the bonds, so a formally empty shell has one too.", "In our tests against measurement (in arXiv:1505.05245 and arXiv:2007.11150), r²SCAN put the d states of Zn and Cd 1.6 to 3.2 eV too high.", "Energies are from the Fermi level, and states are counted down to −12 eV, or −17 for Hf 5d and Zn 3d. A shell may have gaps between its marks, so its centre is a mean and needn't be a level. Weight in a distant band can pull a mark far out, and the centre too.", "Densities of states are of both spins, and are converged to about 5%, except beside narrow peaks and in dips. Those at the Fermi level are averaged over about 0.1 eV, so beside a steep edge they take in its tail.", "The rest of the states lies in shells that aren't named, such as most elements' outer s, or in no orbital, as between the atoms. Most metals' empty p shells aren't projected on, so their neighbours' counts and shares take in part of that weight.", "These states are calculated without spin–orbit coupling, which would split Hf 5d."], "structure": {"cell": {"a": 4.044, "c": 7.711}, "sites": [["Hf", "2a", 0, 0, 0], ["Pd", "4d", 0, 0.5, 0.25], ["Zn", "2b", 0, 0, 0.5]], "relaxed_in": "r²SCAN", "starting_structure": "a calculated one from the Open Quantum Materials Database"}, "values": {"filled_shells": {"Hf 5d": {"electrons_per_atom": 3.1, "centre_eV": -3.2, "lower_mark_eV": -6.4, "upper_mark_eV": -0.7}, "Pd 4d": {"electrons_per_atom": 9.3, "centre_eV": -4.14, "lower_mark_eV": -5.6, "upper_mark_eV": -2.8}, "Zn 3d": {"electrons_per_atom": 9.9, "centre_eV": -7.87, "lower_mark_eV": -8.0, "upper_mark_eV": -7.4}}, "states_at_the_fermi_level_per_eV_per_atom": 0.27, "mean_states_per_eV_per_atom_in_ranges_from_the_fermi_level": {"−1.5 to 0 eV": 0.31, "−0.3 to 0 eV": 0.13, "0 to 0.3 eV": 0.91, "0 to 1.5 eV": 0.55}, "shares_at_the_fermi_level_percent": {"Hf 5d": 32, "Pd 4d": 29, "the rest": 39}, "states_at_the_fermi_level_per_eV_per_atom_of_its_element": {"Hf 5d": 0.35, "Pd 4d": 0.16, "Zn 3d": 0.004}}, "ground_state": {"method": "r²SCAN", "program": "our DFT code", "energy_above_hull_meV_per_atom": 0, "magnetic_order": "none"}, "notes_on_the_results": {"notes": ["Within 1.5 eV of the Fermi level the density of states, per eV and atom and averaged over about 0.1 eV, is highest (1.08) at +0.20 eV. It stays above half of that from +0.03 to +0.58 eV. Within 1.5 eV of the Fermi level it is lowest (0.11) at −0.15 eV."]}, "run_times": {"this_property": ["Our DFT code, r²SCAN single point with density of states (4 atoms, 10×10×10 k-mesh, 18×18×18 k-mesh for the density of states): 33 s on 4 vCPUs (AMD EPYC)."]}}